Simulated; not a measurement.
{"formula": "La2Zr2O7", "space_group": "C2/m", "property": "point defect", "of": {"defect": "Mn on Zr's site"}, "method": {"name": "HSE06 supercell at one k-point, with the atoms held where r²SCAN left them after a search in PBEsol, and corrected for its size", "program": "VASP 6.6.1, with our DFT code for the band gap and the permittivities, and pydefect 0.10.1 for the correction", "known_error": "Twelve levels of V to Ni in five semiconductors, none an oxide or halide, lay 0.2 eV too near the valence band on average and up to 0.75."}, "notes": ["Charges from +3 to −3 were calculated, in a supercell of 55 atoms whose images lie 9.9 Å apart. There, at one mean-value k-point, away from Γ, VASP relaxed 41 defect structures with PBEsol, and then, with r²SCAN, the best at each charge that the defect held. A relaxation stops, often at its first step in the second functional, once it is predicted to gain under 4 meV more in the first or 8 meV in the second, and that gain is counted. One that runs out of steps may have up to 50 meV left. The size correction (after Kumagai and Oba) uses a static permittivity of 10.1 to 15.3 by axis.", "Where Mn has a partly filled d or f shell, its levels are less sure, since its structures and spins come from semilocal functionals, and a hybrid too can misplace such a shell. Much of the conduction-band bottom lies on La, whose 4f levels r²SCAN misplaces, so the defect's levels are less sure than usual.", "Only the nearest neighbours are listed, so longer bonds may be left out.", "The remaining notes are on the crystal's structure and ground state.", "The gap in r²SCAN is typically 20 to 30% too narrow, by our tests."], "caution": "Some of these results are doubtful; see the notes after them.", "structure": {"cell": {"a": 7.189, "b": 10.04, "c": 5.651, "beta": 100.51}, "sites": [["La", "4g", 0, 0.3072, 0], ["Zr", "4i", 0.2531, 0, 0.4023], ["O", "2c", 0, 0, 0.5], ["O", "4i", 0.4412, 0, 0.7195], ["O", "8j", 0.2327, 0.1642, 0.2057]], "relaxed_in": "r²SCAN", "starting_structure": "a calculated one from the Alexandria database"}, "values": {"host_band_gap_eV": 5.64, "stable_charges": [2, 1, 0, -1, -2], "transition_levels": [{"charges": "+2/+1", "above_valence_band_eV": 0.34, "below_conduction_band_eV": 5.3}, {"charges": "+1/0", "above_valence_band_eV": 2.16, "below_conduction_band_eV": 3.48}, {"charges": "0/-1", "above_valence_band_eV": 2.34, "below_conduction_band_eV": 3.3}, {"charges": "-1/-2", "above_valence_band_eV": 3.33, "below_conduction_band_eV": 2.31}]}, "ground_state": {"method": "r²SCAN", "program": "our DFT code", "energy_above_hull_meV_per_atom": 156, "magnetic_order": "none"}, "notes_on_the_results": {"notes": ["VASP then ran HSE06 on six of the defect's structures and on the perfect cell, with the atoms held. Those are the states that were stable in r²SCAN or might become so, with any other spin that lay lowest in PBEsol but that neither of the two could hold, and the hybrid hasn't tested any other charge. The valence-band top is the perfect cell's highest level, moved by r²SCAN's step from its k-point to the true top, and the gap of 5.6 eV is HSE06's by our DFT code.", "As the Fermi level rises through the gap, the defect's charge goes from +2 to +1, then 0, then −1, then −2. (+2/+1) lies 0.34 eV above the valence-band top and 5.30 eV below the conduction-band bottom. (+1/0) lies 2.16 eV above the valence-band top and 3.48 eV below the conduction-band bottom. (0/−1) lies 2.34 eV above the valence-band top and 3.30 eV below the conduction-band bottom. (−1/−2) lies 3.33 eV above the valence-band top and 2.31 eV below the conduction-band bottom.", "Counting from the valence-band top, the study from r²SCAN's energies, in the same gap, has (+3/+2) at 0.05 eV; (+2/+1) at 0.79 eV; (+1/0) at 2.59 eV; (0/−1) at 2.84 eV; (−1/−2) at 3.67 eV.", "At a charge of +2, with one unpaired electron and 93% of the atoms' spin on one Mn, it has 4 O at 1.66 Å, where Zr had 4 O at 1.98 to 2.04 Å, and lies 0.3 Å off the site. At a charge of +1, with two unpaired electrons and 96% of the atoms' spin on one Mn, it has 4 O at 1.72 Å, where Zr had 4 O at 1.98 to 2.04 Å, and lies 0.3 Å off the site. At a charge of 0, with three unpaired electrons and 97% of the atoms' spin on one Mn, it has 4 O at 1.77 to 1.89 Å, where Zr had 4 O at 1.98 to 2.04 Å. At a charge of −1, with four unpaired electrons and 96% of the atoms' spin on one Mn, it has 5 O at 1.89 to 2.26 Å, where Zr had 4 O at 1.98 to 2.04 Å. At a charge of −2, with five unpaired electrons and 96% of the atoms' spin on one Mn, it has 4 O at 1.98 to 2.17 Å, where Zr had 4 O at 1.98 to 2.04 Å.", "At a charge of +2, HSE06 leaves a force of 1.0 eV/Å, net of any in the perfect cell, on an atom, so that state might gain up to some tenths of an eV by relaxing.", "The charge 0 is stable by only 0.09 eV, which is within this method's error, so it may not be stable at all. In the study in r²SCAN, the last hole at a charge of +2 is bound hardly more deeply, if at all, than one that traps itself in the perfect crystal, which gains 0.74 eV with its self-interaction avoided. So it may belong or pass to the host, and that charge may not be stable. HSE06 often makes so wide a gap too narrow, by a few tenths of an eV or, in the widest, by over 2 eV, so levels may lie further from one edge or both than is given, and one just inside the true gap may be missed.", "The remaining notes are on the crystal's structure and ground state.", "The crystal lies 156 meV per atom above another structure of this formula, a measured one (COD 2002248) in space group Fd-3m."]}, "run_times": {"this_property": ["Our DFT code, r²SCAN single point (11 atoms, 48 k-points): 8 s on 4 vCPUs (AMD EPYC).", "Our DFT code, HSE06 single point with band energies (11 atoms, 30 k-points, bands at 3 k-points): 62 s on 16 vCPUs (AMD EPYC).", "Our DFT code, r²SCAN single point with band energies (11 atoms, 80 k-points, bands at 4 k-points): 9 s on 4 vCPUs (AMD EPYC).", "Our DFT code, r²SCAN DFPT Γ-point phonons, permittivity and Born charges with their ground state (11 atoms, 48 k-points, further k-points of its own for the field's response): 24 s on 16 vCPUs (AMD EPYC).", "pydefect, finite-size charge corrections, 47 runs: 2 to 4 s each on 4 vCPUs, summing to 1.9 min.", "Its runs, timed or not, include those on the perfect crystal, and the semilocal search for the defect's structures."]}}